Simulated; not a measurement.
{"formula": "HgMnSe2", "space_group": "R-3m", "property": "Bader charges", "method": {"name": "r²SCAN+rVV10, with Bader's analysis of the density", "program": "our DFT code", "known_error": "In our tests on over 100 crystals, our DFT code's and VASP's mean charges of an element differed by 0.01 e in the median, and by about 0.3 e at most, in perchlorates, where our DFT code's match a calculation with all the electrons."}, "notes": ["A Bader charge is not an oxidation state: in a salt it's usually smaller, and in an alloy it also counts how the atoms share the space.", "Our own script averages the atoms' charges, and gives any maximum of the density on a bond between two like atoms of a non-metal or metalloid to those atoms.", "Electrons between the atoms, as in an electride, count as an atom's unless the density has a maximum there.", "The values leave out spin–orbit coupling.", "The remaining notes are on the crystal's structure and ground state.", "Without a U, r²SCAN+rVV10 can turn an insulating sulfide or selenide with moments into a metal, as r²SCAN did GaV₄S₈ in our tests, though most such metals had no gap in HSE06 either.", "r²SCAN+rVV10 can give a metal moments that are too large, or that the real one lacks, and can choose the wrong order."], "caution": "The crystal's structure or ground state is in some doubt; see the notes after the results.", "structure": {"cell": {"a": 3.523, "c": 25.727}, "sites": [["Hg", "3a", 0, 0, 0], ["Mn", "3b", 0, 0, 0.5], ["Se", "6c", 0, 0, 0.2216]], "relaxed_in": "r²SCAN+rVV10", "starting_structure": "a calculated one from the Alexandria database"}, "values": {"mean_charges_e": {"Hg": 0.07, "Mn": 1.15, "Se": -0.61}, "mean_basin_volumes_Å3": {"Hg": 31.0, "Mn": 10.1, "Se": 25.5}}, "ground_state": {"method": "r²SCAN+rVV10", "program": "our DFT code", "energy_above_hull_meV_per_atom": 98, "magnetic_order": "ferromagnetic", "kind_of_order_is_decided_in_this_method": false}, "notes_on_the_results": {"notes": ["The remaining notes are on the crystal's structure and ground state.", "The crystal's strongest bonds, judged by their lengths, formed layers before its relaxation, and now form a three-dimensional network.", "Another structure of this formula, one built by analogy with a form of ZnMnSe₂, in space group R3m, lies 59 meV per atom below the crystal.", "The magnetic order is undecided, since the lowest states are too close to rank with confidence."]}, "run_times": {"this_property": ["Our DFT code, r²SCAN+rVV10 single point with Bader charges (4 atoms, 3,136 k-points, spin-polarised): 46 s on 16 vCPUs (Intel Xeon)."]}}